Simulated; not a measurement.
{"formula": "HfMn4Zn", "space_group": "F-43m", "property": "relaxed structure and formation energy", "method": {"name": "r²SCAN", "program": "dft", "known_error": "On magnetic metals in our tests, it missed measured formation enthalpies by 0.08 eV per atom and volumes by 2% on average. Its competing phases and elements may have used any of our builds. Put on one zero, their energies agreed within 0.13 meV per atom in nine of ten, but about one magnetic run in fifty ended in another state."}, "notes": ["A learned potential took the relaxation's first steps, and DFT finished it. No distortion of lower symmetry was looked for, except any that an order of spins or orbitals brings, so the crystal may be unstable against one.", "The values with spin–orbit coupling rest on a further run, with no atom moved and the spins started along c. All the others leave it out.", "The hull is built from a list of measured and predicted phases of these elements, in the same method. Most of those were relaxed by a learned potential and then loosely by DFT, which in a few left the potential's cell as it was.", "In our tests the cohesive energies of 22 transition metals missed by 0.4 eV per atom on average, and a compound carries its elements' errors in proportion.", "The states at the Fermi level are averaged over about 0.1 eV.", "The formation energy is relative to hcp Hf, antiferromagnetic δ-Mn (lower in r²SCAN than its usual form) and hcp Zn.", "Our list of phases has no other structure of this formula, so none was compared.", "r²SCAN can give a metal moments that are too large, or that the real one lacks, and can choose the wrong order."], "caution": "Some of these results are doubtful; see the notes after them.", "values": {"formation_energy_eV_per_atom": -0.012, "energy_above_hull_meV_per_atom": 131, "cohesive_energy_eV_per_atom": 3.47, "band_gap_eV": 0.0, "states_at_fermi_level_per_eV_per_atom": 0.55, "unenhanced_sommerfeld_coefficient_mJ_per_K2_per_mol_of_atoms": 1.28, "density_g_per_cm3": 8.73, "volume_Å3_per_atom": 14.69, "magnetic_order": "antiferromagnetic", "kind_of_order_is_decided_in_this_method": true, "net_moment_μB_per_formula_unit": 0.0, "formation_energy_with_spin_orbit_eV_per_atom": -0.013, "band_gap_with_spin_orbit_eV": 0.0, "states_at_fermi_level_with_spin_orbit_per_eV_per_atom": 0.55, "dimensions_of_bonding": 3, "is_polar": false, "nearest_neighbours_Å": {"Mn–Mn": 2.47, "Hf–Mn": 2.93, "Mn–Zn": 2.93}, "neighbours": {"Hf": "12 Mn at 2.93 Å and 4 Zn at 3.06 Å", "Mn": "6 Mn (3 at 2.47 and 3 at 2.52 Å), 3 Zn at 2.93 Å and 3 Hf at 2.93 Å [icosahedron]", "Zn": "12 Mn at 2.93 Å and 4 Hf at 3.06 Å"}, "lowest_mixture_of_other_formulas": [{"formula": "HfMn2", "space_group": "P6_3/mmc", "share_of_atoms": 0.5, "formation_energy_eV_per_atom": -0.192, "structure_is_from": "the Materials Project"}, {"formula": "Mn2Zn", "space_group": "I4/mmm", "share_of_atoms": 0.5, "formation_energy_eV_per_atom": -0.093, "structure_is_from": "our own calculations"}], "energy_above_that_mixture_meV_per_atom": 131}, "structure": {"cell": {"a": 7.064}, "sites": [["Hf", "4a", 0, 0, 0], ["Mn", "16e", 0.6238, 0.6238, 0.6238], ["Zn", "4c", 0.25, 0.25, 0.25]], "relaxed_in": "r²SCAN", "before_relaxation": {"source": "a calculated one from the Alexandria database", "space_group": "F-43m", "cell": {"a": 6.794}, "sites": [["Hf", "4a", 0, 0, 0], ["Mn", "16e", 0.6239, 0.6239, 0.6239], ["Zn", "4c", 0.25, 0.25, 0.25]]}}, "notes_on_the_results": {"notes": ["In its magnetic order, a distortion strains the crystal by up to 1.1% and shifts atoms by up to 0.04 Å, which is averaged out in the structure that is given."]}, "run_times": {"relaxation_and_ground_state": ["The learned potential PET-OMat, first guess at the structure, which DFT may not use (6 atoms): 10 s on 4 vCPUs (AMD EPYC).", "r²SCAN single point, 13 runs (spin-polarised): from 11 s (6 atoms, 5×5×5 k-mesh) to 68 s (12 atoms, 216 k-points, light settings) on 4 vCPUs (Intel Xeon), summing to 7.5 min.", "r²SCAN single point (12 atoms, 490 k-points, spin-polarised): 40 s on 16 vCPUs (Intel Xeon).", "r²SCAN relaxation, 2 runs (6 atoms, spin-polarised): 23 s (432 k-points, 4 steps) and 51 s (8×8×8 k-mesh, 8 steps) on 4 vCPUs (Intel Xeon).", "r²SCAN relaxation, 3 runs (spin-polarised): from 17 s (6 atoms, 8×8×8 k-mesh, 5 steps) to 47 s (12 atoms, 192 k-points, 7 steps) on 16 vCPUs (Intel Xeon), summing to 95 s.", "r²SCAN single point (6 atoms, 7×7×7 k-mesh, spin-polarised, light settings): 25 s on 4 vCPUs (Intel Xeon).", "r²SCAN single point with band energies (12 atoms, 490 k-points, bands at 144 k-points, spin-polarised): 55 s on 16 vCPUs (Intel Xeon).", "r²SCAN single point with density of states (12 atoms, 108 k-points, 864-point k-mesh for the density of states, spin-polarised): 23 s on 16 vCPUs (Intel Xeon).", "r²SCAN+SOC single point with density of states (12 atoms, 108 k-points, 864-point k-mesh for the density of states): 99 s on 16 vCPUs (Intel Xeon).", "Together these used 2.0 vCPU-hours."]}}